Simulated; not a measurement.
{"formula": "Ag2In2GeSe6", "space_group": "Cc", "property": "an insulator's gap by GW with its levels iterated, and r²SCAN's screening held", "method": {"name": "evGW₀, starting from the crystal as relaxed in r²SCAN+rVV10", "program": "VASP 6.6.1; our DFT code", "as_run": ["evGW₀, by VASP on top of our DFT code's G₀W₀, on the structure that r²SCAN+rVV10 relaxed in our DFT code, without spin–orbit coupling or phonons. The levels in G are iterated, while the orbitals and the screening stay r²SCAN's."], "by_quantity": ["band gap, least direct gap: evGW₀"], "in_general": "The quasiparticle levels are put back into the Green's function until they reproduce themselves, while the orbitals and the screening stay r²SCAN's. That suits s and p semiconductors, and fails where r²SCAN's bands are poor. Spin–orbit coupling and phonons are left out. On nine simple solids it missed measured gaps, with phonons' effect removed, by 0.1 eV on average and 0.4 at worst. Our DFT code calculates the first step and VASP the further cycles. Our own scripts extrapolate the first step in plane waves and k-points, add the cycles' change, and interpolate onto denser bands."}, "notes": ["evGW₀, by VASP on top of our DFT code's G₀W₀, on the structure that r²SCAN+rVV10 relaxed in our DFT code, without spin–orbit coupling or phonons. The levels in G are iterated, while the orbitals and the screening stay r²SCAN's."], "values": {"band_gap_by_evGW₀_in_eV": 1.62, "least_direct_gap_by_evGW₀_in_eV": 1.62}, "structure": {"cell": {"a": 12.758, "b": 7.512, "c": 12.707, "beta": 109.69}, "sites": [["Ag", "4a", 0, 0.0906, 0], ["Ag", "4a", 0.2044, 0.2883, 0.6659], ["In", "4a", 0.0231, 0.4051, 0.3102], ["In", "4a", 0.3406, 0.0632, 0.0084], ["Ge", "4a", 0.2747, 0.2364, 0.2502], ["Se", "4a", 0.0135, 0.2612, 0.4942], ["Se", "4a", 0.1953, 0.0082, 0.8072], ["Se", "4a", 0.1967, 0.2666, 0.0567], ["Se", "4a", 0.2305, 0.4863, 0.3374], ["Se", "4a", 0.3941, 0.2347, 0.6217], ["Se", "4a", 0.4674, 0.2455, 0.2949]], "relaxed_in": "r²SCAN+rVV10", "starting_structure": "a measured one from the Crystallography Open Database"}, "notes_on_the_results": {"notes": ["Band gap by evGW₀: 1.62 eV, direct, at Γ.", "Between the two edge states r²SCAN gives a gap of 0.81 eV, one step of GW from it gives 1.49 and evGW₀ gives 1.62.", "One step keeps only the share Z of the correction, 0.76 at the top and 0.79 at the bottom, and iterating the levels restores part of the rest.", "Convergence: the first step is our DFT code's, extrapolated in its k-mesh and basis, with a remainder that is fitted to higher cutoffs in small cells. What the cycles add to it is VASP's, on 3 k-points with the screening cut off at 100 eV. The numerical error is about ±0.09 eV, its largest part from the first step's extrapolations."], "on_the_method": {"caveats": ["The numerical error is about ±0.09 eV, its largest part from the first step's extrapolations."], "uncertainty_of_the_calculation": {"band gap": "0.09 eV"}}}, "run_times": {"this_calculation": ["Our DFT code, G₀W₀@r²SCAN quasiparticle energies with their ground state, 3 runs (22 atoms): from 47 s (4 k-points, 1,476 bands, 100 eV screening cutoff) to 2.0 min (2 k-points, 2,949 bands, 165 eV screening cutoff) on 16 vCPUs (Intel Xeon), summing to 4.3 min.", "Our DFT code, G₀W₀@r²SCAN quasiparticle energies with their ground state, 2 runs (22 atoms, 2 k-points): 43 s (1,476 bands, 100 eV screening cutoff) and 1.9 min (1,591 bands, 105 eV screening cutoff) on 4 vCPUs (AMD EPYC).", "Our DFT code, G₀W₀@r²SCAN quasiparticle energies with their ground state, 2 runs (22 atoms): 2.3 min (24 k-points, 1,476 bands, 100 eV screening cutoff) and 3.8 min (2 k-points, 5,647 bands, 260 eV screening cutoff) on 60 vCPUs (AMD EPYC).", "Our DFT code, r²SCAN+rVV10 single point with band energies, 2 runs (22 atoms, 48 k-points): 18 s (bands at 5 k-points) and 27 s (bands at 3 k-points) on 16 vCPUs.", "Our DFT code, r²SCAN single point (22 atoms, 18 k-points): 42 s on 4 vCPUs (AMD EPYC).", "Our DFT code, r²SCAN single point (22 atoms, 75 k-points): 28 s on 16 vCPUs (AMD EPYC).", "Our DFT code, r²SCAN single point with band energies, 2 runs (22 atoms, 48 k-points): 23 s (bands at 5 k-points) and 80 s (bands at 87 k-points) on 16 vCPUs (AMD EPYC).", "Our DFT code, r²SCAN+SOC single point with band energies (22 atoms, 30 k-points, with a search for the band edges over many further k-points): 92 s on 16 vCPUs (AMD EPYC)."]}}